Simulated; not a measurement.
{"series": "A free film of wurtzite (P6₃mc) GaN with (0001) faces, in a 2×2 cell, at its crystal's own lattice, with 3 × (F⁻ added on the polarisation's positive face and H⁺ added on its negative one) in the cell", "what_changes": "the thickness", "about": "These values are gathered from the members' own records, and the series may have further members that aren't given here. A pair of members is compared in the methods that have both. The methods disagree on it if two put it in opposite orders, each by more than any stated margin, and it's otherwise too close to tell if one is within that margin. Signs are counted likewise. A percentage is null where the mean size is within the margin. Agreement between methods doesn't show that they're right.", "quantities": [{"quantity": "the mean surface energy of its two faces, against free HF at 0 K, in J/m²", "methods_and_checks": ["Single points, in VASP unless another code is named, on r²SCAN+rVV10 structures that the learned potential PET-MAD searched, at 0 K with static nuclei. One-shot HSE06 is HSE06's energy and levels on r²SCAN+rVV10's orbitals, without self-consistency. It hasn't been checked against measurements. A search with twice the effort, from another seed, found a lower form, by over 0.02 J/m², in 3 of 34 films with an ending or moved ions that keep their phase. The largest gain was 0.09 J/m², or 8% of their mean surface energy. The records give the forms so found, but a film with no such start may have missed as much."], "members": [{"member": "2 layers", "note": "Its polar shift is only rough, and can be off by up to 40% of the crystal's. It's taken from its middle cations' bonded anions alone, as the film is too thin or too rearranged for their whole cages.", "r²SCAN+rVV10": 0.207, "r²SCAN": 0.076, "PBEsol": 0.141, "LDA": 0.087, "one-shot HSE06": 0.15, "HSE06": 0.145}, {"member": "3 layers", "r²SCAN+rVV10": 0.242, "r²SCAN": 0.099, "PBEsol": 0.162, "LDA": 0.122, "one-shot HSE06": 0.164, "HSE06": 0.159}, {"member": "4 layers", "r²SCAN+rVV10": 0.249, "r²SCAN": 0.103, "PBEsol": 0.165, "LDA": 0.126, "one-shot HSE06": 0.168}, {"member": "6 layers", "r²SCAN+rVV10": 0.253, "r²SCAN": 0.105, "PBEsol": 0.167, "LDA": 0.126, "one-shot HSE06": 0.17}, {"member": "10 layers", "r²SCAN+rVV10": 0.257, "r²SCAN": 0.108, "PBEsol": 0.169, "LDA": 0.128, "one-shot HSE06": 0.172}], "agreement": {"margin": 0.02, "all methods": {"on_each_member's_sign": {"agree": 5, "disagree": 0}, "on_each_pair's_order": {"agree": 1, "disagree": 0, "too_close_to_tell": 9}}, "r²SCAN against r²SCAN+rVV10": {"on_each_member's_sign": {"agree": 5, "disagree": 0}, "on_each_pair's_order": {"agree": 4, "disagree": 0, "too_close_to_tell": 6}, "mean_difference": -0.143, "mean_absolute_difference_as_percent_of_the_mean_size": 59.4, "mean_absolute_difference_in_changes_between_members_as_percent_of_their_mean_size": 36.9}, "PBEsol against r²SCAN+rVV10": {"on_each_member's_sign": {"agree": 5, "disagree": 0}, "on_each_pair's_order": {"agree": 4, "disagree": 0, "too_close_to_tell": 6}, "mean_difference": -0.0808, "mean_absolute_difference_as_percent_of_the_mean_size": 33.4, "mean_absolute_difference_in_changes_between_members_as_percent_of_their_mean_size": 45.0}, "LDA against r²SCAN+rVV10": {"on_each_member's_sign": {"agree": 5, "disagree": 0}, "on_each_pair's_order": {"agree": 4, "disagree": 0, "too_close_to_tell": 6}, "mean_difference": -0.124, "mean_absolute_difference_as_percent_of_the_mean_size": 51.2, "mean_absolute_difference_in_changes_between_members_as_percent_of_their_mean_size": 22.5}, "one-shot HSE06 against r²SCAN+rVV10": {"on_each_member's_sign": {"agree": 5, "disagree": 0}, "on_each_pair's_order": {"agree": 1, "disagree": 0, "too_close_to_tell": 9}, "mean_difference": -0.0768, "mean_absolute_difference_as_percent_of_the_mean_size": 31.8, "mean_absolute_difference_in_changes_between_members_as_percent_of_their_mean_size": 55.0}, "HSE06 against r²SCAN+rVV10": {"on_each_member's_sign": {"agree": 2, "disagree": 0}, "on_each_pair's_order": {"agree": 0, "disagree": 0, "too_close_to_tell": 1}, "mean_difference": -0.0725, "mean_absolute_difference_as_percent_of_the_mean_size": 32.3, "mean_absolute_difference_in_changes_between_members_as_percent_of_their_mean_size": 60.0}}}, {"quantity": "the film's energy over the compound's usual crystal, against free HF at 0 K, in meV per cation", "methods_and_checks": ["Single points, in VASP unless another code is named, on r²SCAN+rVV10 structures that the learned potential PET-MAD searched, at 0 K with static nuclei. One-shot HSE06 is HSE06's energy and levels on r²SCAN+rVV10's orbitals, without self-consistency. It hasn't been checked against measurements. A search with twice the effort, from another seed, found a lower form, by over 0.02 J/m², in 3 of 34 films with an ending or moved ions that keep their phase. The largest gain was 0.09 J/m², or 8% of their mean surface energy. The records give the forms so found, but a film with no such start may have missed as much."], "members": [{"member": "2 layers", "note": "Its polar shift is only rough, and can be off by up to 40% of the crystal's. It's taken from its middle cations' bonded anions alone, as the film is too thin or too rearranged for their whole cages.", "r²SCAN+rVV10": 113.4, "r²SCAN": 41.7, "PBEsol": 77.4, "LDA": 47.6, "one-shot HSE06": 82.0, "HSE06": 79.4}, {"member": "3 layers", "r²SCAN+rVV10": 88.4, "r²SCAN": 36.4, "PBEsol": 59.1, "LDA": 44.5, "one-shot HSE06": 59.8, "HSE06": 58.0}, {"member": "4 layers", "r²SCAN+rVV10": 68.2, "r²SCAN": 28.2, "PBEsol": 45.3, "LDA": 34.5, "one-shot HSE06": 45.9}, {"member": "6 layers", "r²SCAN+rVV10": 46.2, "r²SCAN": 19.1, "PBEsol": 30.5, "LDA": 23.0, "one-shot HSE06": 31.1}, {"member": "10 layers", "r²SCAN+rVV10": 28.1, "r²SCAN": 11.8, "PBEsol": 18.5, "LDA": 14.0, "one-shot HSE06": 18.9}], "agreement": {"margin": 3.0, "all methods": {"on_each_member's_sign": {"agree": 5, "disagree": 0}, "on_each_pair's_order": {"agree": 10, "disagree": 0}}, "r²SCAN against r²SCAN+rVV10": {"on_each_member's_sign": {"agree": 5, "disagree": 0}, "on_each_pair's_order": {"agree": 10, "disagree": 0}, "mean_difference": -41.4, "mean_absolute_difference_as_percent_of_the_mean_size": 60.2, "mean_absolute_difference_in_changes_between_members_as_percent_of_their_mean_size": 63.8}, "PBEsol against r²SCAN+rVV10": {"on_each_member's_sign": {"agree": 5, "disagree": 0}, "on_each_pair's_order": {"agree": 10, "disagree": 0}, "mean_difference": -22.7, "mean_absolute_difference_as_percent_of_the_mean_size": 33.0, "mean_absolute_difference_in_changes_between_members_as_percent_of_their_mean_size": 31.2}, "LDA against r²SCAN+rVV10": {"on_each_member's_sign": {"agree": 5, "disagree": 0}, "on_each_pair's_order": {"agree": 10, "disagree": 0}, "mean_difference": -36.1, "mean_absolute_difference_as_percent_of_the_mean_size": 52.5, "mean_absolute_difference_in_changes_between_members_as_percent_of_their_mean_size": 58.3}, "one-shot HSE06 against r²SCAN+rVV10": {"on_each_member's_sign": {"agree": 5, "disagree": 0}, "on_each_pair's_order": {"agree": 10, "disagree": 0}, "mean_difference": -21.3, "mean_absolute_difference_as_percent_of_the_mean_size": 31.0, "mean_absolute_difference_in_changes_between_members_as_percent_of_their_mean_size": 27.2}, "HSE06 against r²SCAN+rVV10": {"on_each_member's_sign": {"agree": 2, "disagree": 0}, "on_each_pair's_order": {"agree": 1, "disagree": 0}, "mean_difference": -32.2, "mean_absolute_difference_as_percent_of_the_mean_size": 31.9, "mean_absolute_difference_in_changes_between_members_as_percent_of_their_mean_size": 14.4}}}, {"quantity": "the film's gap, in eV", "methods_and_checks": ["Single points, in VASP unless another code is named, on r²SCAN+rVV10 structures that the learned potential PET-MAD searched, at 0 K with static nuclei. One-shot HSE06 is HSE06's energy and levels on r²SCAN+rVV10's orbitals, without self-consistency. The crystals' ionisation energies in HSE06, one-shot or self-consistent, against 9 from photoemission on oxides and GaN: 7% off on average (our mark is 10%), and 3 are too large in size; the changes between them are 71% off (mark 50%), and 24 of 27 go the right way. This missed our marks. A search with twice the effort, from another seed, found a lower form, by over 0.02 J/m², in 3 of 34 films with an ending or moved ions that keep their phase. The largest gain was 0.09 J/m², or 8% of their mean surface energy. The records give the forms so found, but a film with no such start may have missed as much. With hydrogen on the faces, the levels depend on which of several nearly tied arrangements is lowest. In 33 of our first 94 watered films with several forms, those within 0.1 eV of each other differed by over 0.5 eV in the vacuum's step, and by up to 1.9 eV, or 30% of an ionisation energy. One-shot gaps are wider than self-consistent ones by 10% in TiO2, 32% in CeO2, and within 5% of them in our other compounds that had both."], "members": [{"member": "2 layers", "note": "Its polar shift is only rough, and can be off by up to 40% of the crystal's. It's taken from its middle cations' bonded anions alone, as the film is too thin or too rearranged for their whole cages.", "r²SCAN+rVV10": 2.45, "one-shot HSE06": 3.28, "HSE06": 3.24}, {"member": "3 layers", "r²SCAN+rVV10": 2.45, "one-shot HSE06": 3.33, "HSE06": 3.31}, {"member": "4 layers", "r²SCAN+rVV10": 2.44, "one-shot HSE06": 3.29}, {"member": "6 layers", "r²SCAN+rVV10": 2.32, "one-shot HSE06": 3.17}, {"member": "10 layers", "r²SCAN+rVV10": 2.0, "one-shot HSE06": 2.85}], "agreement": {"margin": 0.05, "all methods": {"on_each_member's_sign": {"agree": 5, "disagree": 0}, "on_each_pair's_order": {"agree": 7, "disagree": 0, "too_close_to_tell": 3}}, "one-shot HSE06 against r²SCAN+rVV10": {"on_each_member's_sign": {"agree": 5, "disagree": 0}, "on_each_pair's_order": {"agree": 7, "disagree": 0, "too_close_to_tell": 3}, "mean_difference": 0.852, "mean_absolute_difference_as_percent_of_the_mean_size": 36.5, "mean_absolute_difference_in_changes_between_members_as_percent_of_their_mean_size": 9.7}, "HSE06 against r²SCAN+rVV10": {"on_each_member's_sign": {"agree": 2, "disagree": 0}, "on_each_pair's_order": {"agree": 0, "disagree": 0, "too_close_to_tell": 1}, "mean_difference": 0.825, "mean_absolute_difference_as_percent_of_the_mean_size": 33.7, "mean_absolute_difference_in_changes_between_members_as_percent_of_their_mean_size": null}}}, {"quantity": "the crystal's ionisation energy through the film's faces, as their mean, in eV", "methods_and_checks": ["Single points, in VASP unless another code is named, on r²SCAN+rVV10 structures that the learned potential PET-MAD searched, at 0 K with static nuclei. One-shot HSE06 is HSE06's energy and levels on r²SCAN+rVV10's orbitals, without self-consistency. The crystals' ionisation energies in HSE06, one-shot or self-consistent, against 9 from photoemission on oxides and GaN: 7% off on average (our mark is 10%), and 3 are too large in size; the changes between them are 71% off (mark 50%), and 24 of 27 go the right way. This missed our marks. A search with twice the effort, from another seed, found a lower form, by over 0.02 J/m², in 3 of 34 films with an ending or moved ions that keep their phase. The largest gain was 0.09 J/m², or 8% of their mean surface energy. The records give the forms so found, but a film with no such start may have missed as much. With hydrogen on the faces, the levels depend on which of several nearly tied arrangements is lowest. In 33 of our first 94 watered films with several forms, those within 0.1 eV of each other differed by over 0.5 eV in the vacuum's step, and by up to 1.9 eV, or 30% of an ionisation energy. One-shot gaps are wider than self-consistent ones by 10% in TiO2, 32% in CeO2, and within 5% of them in our other compounds that had both."], "members": [{"member": "2 layers", "note": "Its polar shift is only rough, and can be off by up to 40% of the crystal's. It's taken from its middle cations' bonded anions alone, as the film is too thin or too rearranged for their whole cages.", "r²SCAN+rVV10": 5.87, "one-shot HSE06": 6.42, "HSE06": 6.39}, {"member": "3 layers", "r²SCAN+rVV10": 5.92, "one-shot HSE06": 6.47, "HSE06": 6.43}, {"member": "4 layers", "r²SCAN+rVV10": 5.96, "one-shot HSE06": 6.51}, {"member": "6 layers", "r²SCAN+rVV10": 5.96, "one-shot HSE06": 6.5}, {"member": "10 layers", "r²SCAN+rVV10": 5.95, "one-shot HSE06": 6.5}], "agreement": {"margin": 0.05, "all methods": {"on_each_member's_sign": {"agree": 5, "disagree": 0}, "on_each_pair's_order": {"agree": 3, "disagree": 0, "too_close_to_tell": 7}}, "one-shot HSE06 against r²SCAN+rVV10": {"on_each_member's_sign": {"agree": 5, "disagree": 0}, "on_each_pair's_order": {"agree": 3, "disagree": 0, "too_close_to_tell": 7}, "mean_difference": 0.548, "mean_absolute_difference_as_percent_of_the_mean_size": 9.2, "mean_absolute_difference_in_changes_between_members_as_percent_of_their_mean_size": null}, "HSE06 against r²SCAN+rVV10": {"on_each_member's_sign": {"agree": 2, "disagree": 0}, "on_each_pair's_order": {"agree": 0, "disagree": 0, "too_close_to_tell": 1}, "mean_difference": 0.515, "mean_absolute_difference_as_percent_of_the_mean_size": 8.7, "mean_absolute_difference_in_changes_between_members_as_percent_of_their_mean_size": null}}}, {"quantity": "the mean surface stress, in N/m", "methods_and_checks": ["Single points, in VASP unless another code is named, on r²SCAN+rVV10 structures that the learned potential PET-MAD searched, at 0 K with static nuclei. One-shot HSE06 is HSE06's energy and levels on r²SCAN+rVV10's orbitals, without self-consistency. It hasn't been checked against measurements. A search with twice the effort, from another seed, found a lower form, by over 0.02 J/m², in 3 of 34 films with an ending or moved ions that keep their phase. The largest gain was 0.09 J/m², or 8% of their mean surface energy. The records give the forms so found, but a film with no such start may have missed as much."], "members": [{"member": "2 layers", "note": "Its polar shift is only rough, and can be off by up to 40% of the crystal's. It's taken from its middle cations' bonded anions alone, as the film is too thin or too rearranged for their whole cages.", "r²SCAN+rVV10": 0.9}, {"member": "3 layers", "r²SCAN+rVV10": 1.15}, {"member": "4 layers", "r²SCAN+rVV10": 1.14}, {"member": "6 layers", "r²SCAN+rVV10": 1.15}, {"member": "10 layers", "r²SCAN+rVV10": 1.24}]}, {"quantity": "the vacuum's level beside the polarisation's negative face, over that beside its positive one, in eV", "methods_and_checks": ["Single points, in VASP unless another code is named, on r²SCAN+rVV10 structures that the learned potential PET-MAD searched, at 0 K with static nuclei. One-shot HSE06 is HSE06's energy and levels on r²SCAN+rVV10's orbitals, without self-consistency. It hasn't been checked against measurements. A search with twice the effort, from another seed, found a lower form, by over 0.02 J/m², in 3 of 34 films with an ending or moved ions that keep their phase. The largest gain was 0.09 J/m², or 8% of their mean surface energy. The records give the forms so found, but a film with no such start may have missed as much. With hydrogen on the faces, the levels depend on which of several nearly tied arrangements is lowest. In 33 of our first 94 watered films with several forms, those within 0.1 eV of each other differed by over 0.5 eV in the vacuum's step, and by up to 1.9 eV, or 30% of an ionisation energy."], "members": [{"member": "2 layers", "note": "Its polar shift is only rough, and can be off by up to 40% of the crystal's. It's taken from its middle cations' bonded anions alone, as the film is too thin or too rearranged for their whole cages.", "r²SCAN+rVV10": -2.93, "r²SCAN": -2.94, "PBEsol": -2.97, "LDA": -3.06}, {"member": "3 layers", "r²SCAN+rVV10": -3.12, "r²SCAN": -3.14, "PBEsol": -3.15, "LDA": -3.23}, {"member": "4 layers", "r²SCAN+rVV10": -3.2, "r²SCAN": -3.22, "PBEsol": -3.23, "LDA": -3.31}, {"member": "6 layers", "r²SCAN+rVV10": -3.37, "r²SCAN": -3.39, "PBEsol": -3.38, "LDA": -3.45}, {"member": "10 layers", "r²SCAN+rVV10": -3.74, "r²SCAN": -3.76, "PBEsol": -3.73, "LDA": -3.79}], "agreement": {"margin": 0.05, "all methods": {"on_each_member's_sign": {"agree": 5, "disagree": 0}, "on_each_pair's_order": {"agree": 10, "disagree": 0}}, "r²SCAN against r²SCAN+rVV10": {"on_each_member's_sign": {"agree": 5, "disagree": 0}, "on_each_pair's_order": {"agree": 10, "disagree": 0}, "mean_difference": -0.018, "mean_absolute_difference_as_percent_of_the_mean_size": 0.6, "mean_absolute_difference_in_changes_between_members_as_percent_of_their_mean_size": 1.1}, "PBEsol against r²SCAN+rVV10": {"on_each_member's_sign": {"agree": 5, "disagree": 0}, "on_each_pair's_order": {"agree": 10, "disagree": 0}, "mean_difference": -0.02, "mean_absolute_difference_as_percent_of_the_mean_size": 0.7, "mean_absolute_difference_in_changes_between_members_as_percent_of_their_mean_size": 6.4}, "LDA against r²SCAN+rVV10": {"on_each_member's_sign": {"agree": 5, "disagree": 0}, "on_each_pair's_order": {"agree": 10, "disagree": 0}, "mean_difference": -0.096, "mean_absolute_difference_as_percent_of_the_mean_size": 2.9, "mean_absolute_difference_in_changes_between_members_as_percent_of_their_mean_size": 10.2}}}, {"quantity": "the polar shift in the film's middle, as a percentage of the crystal's", "methods_and_checks": ["Single points, in VASP unless another code is named, on r²SCAN+rVV10 structures that the learned potential PET-MAD searched, at 0 K with static nuclei. One-shot HSE06 is HSE06's energy and levels on r²SCAN+rVV10's orbitals, without self-consistency. It hasn't been checked against measurements. A search with twice the effort, from another seed, found a lower form, by over 0.02 J/m², in 3 of 34 films with an ending or moved ions that keep their phase. The largest gain was 0.09 J/m², or 8% of their mean surface energy. The records give the forms so found, but a film with no such start may have missed as much. With hydrogen on the faces, the levels depend on which of several nearly tied arrangements is lowest. In 33 of our first 94 watered films with several forms, those within 0.1 eV of each other differed by over 0.5 eV in the vacuum's step, and by up to 1.9 eV, or 30% of an ionisation energy."], "members": [{"member": "2 layers", "note": "Its polar shift is only rough, and can be off by up to 40% of the crystal's. It's taken from its middle cations' bonded anions alone, as the film is too thin or too rearranged for their whole cages."}, {"member": "3 layers"}, {"member": "4 layers", "r²SCAN+rVV10": 101.0}, {"member": "6 layers", "r²SCAN+rVV10": 101.0}, {"member": "10 layers", "r²SCAN+rVV10": 101.0}]}, {"quantity": "the energy of the change from the bare film, against free HF at 0 K, in eV for each pair of charges", "methods_and_checks": ["Single points, in VASP unless another code is named, on r²SCAN+rVV10 structures that the learned potential PET-MAD searched, at 0 K with static nuclei. One-shot HSE06 is HSE06's energy and levels on r²SCAN+rVV10's orbitals, without self-consistency. It hasn't been checked against measurements. A search with twice the effort, from another seed, found a lower form, by over 0.02 J/m², in 3 of 34 films with an ending or moved ions that keep their phase. The largest gain was 0.09 J/m², or 8% of their mean surface energy. The records give the forms so found, but a film with no such start may have missed as much."], "members": [{"member": "6 layers", "r²SCAN+rVV10": -4.756, "r²SCAN": -4.666, "PBEsol": -4.265, "LDA": -4.527}, {"member": "10 layers", "r²SCAN+rVV10": -4.839, "r²SCAN": -4.75, "PBEsol": -4.344, "LDA": -4.606}], "agreement": {"margin": 0.03, "all methods": {"on_each_member's_sign": {"agree": 2, "disagree": 0}, "on_each_pair's_order": {"agree": 1, "disagree": 0}}, "r²SCAN against r²SCAN+rVV10": {"on_each_member's_sign": {"agree": 2, "disagree": 0}, "on_each_pair's_order": {"agree": 1, "disagree": 0}, "mean_difference": 0.0895, "mean_absolute_difference_as_percent_of_the_mean_size": 1.9, "mean_absolute_difference_in_changes_between_members_as_percent_of_their_mean_size": 1.2}, "PBEsol against r²SCAN+rVV10": {"on_each_member's_sign": {"agree": 2, "disagree": 0}, "on_each_pair's_order": {"agree": 1, "disagree": 0}, "mean_difference": 0.493, "mean_absolute_difference_as_percent_of_the_mean_size": 10.3, "mean_absolute_difference_in_changes_between_members_as_percent_of_their_mean_size": 4.8}, "LDA against r²SCAN+rVV10": {"on_each_member's_sign": {"agree": 2, "disagree": 0}, "on_each_pair's_order": {"agree": 1, "disagree": 0}, "mean_difference": 0.231, "mean_absolute_difference_as_percent_of_the_mean_size": 4.8, "mean_absolute_difference_in_changes_between_members_as_percent_of_their_mean_size": 4.8}}}]}